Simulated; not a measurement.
{"formula": "Ag2MgF5", "space_group": "Pbcn", "property": "Bader charges", "method": {"name": "r²SCAN, with Bader's analysis of the density", "program": "our DFT code", "known_error": "In our tests on over 100 crystals, our DFT code's and VASP's mean charges of an element differed by 0.01 e in the median, and by about 0.3 e at most, in perchlorates, where our DFT code's match a calculation with all the electrons."}, "notes": ["Sites are numbered by element in the order of the structure's list, and are given only where an element's atoms differ by 0.05 e or more.", "A Bader charge is not an oxidation state: in a salt it's usually smaller, and in an alloy it also counts how the atoms share the space.", "Our own script averages the atoms' charges, and gives any maximum of the density on a bond between two like atoms of a non-metal or metalloid to those atoms.", "Electrons between the atoms, as in an electride, count as an atom's unless the density has a maximum there.", "The remaining notes are on the crystal's structure and ground state.", "Without a U, r²SCAN can turn an insulating oxide or halide with moments into a metal.", "r²SCAN can give a metal moments that are too large, or that the real one lacks, and can choose the wrong order."], "values": {"mean_charges_e": {"Ag": 1.03, "Mg": 1.79, "F": -0.77}, "charges_of_unlike_sites_e": {"F1": -0.67, "F2": -0.86, "F3": -0.73}, "mean_basin_volumes_Å3": {"Ag": 18.2, "Mg": 4.5, "F": 14.6}}, "structure": {"cell": {"a": 8.228, "b": 10.079, "c": 5.485}, "sites": [["Ag", "8d", 0.1305, 0.1389, 0.0676], ["Mg", "4c", 0, 0.5639, 0.25], ["F", "4c", 0, 0.963, 0.25], ["F", "8d", 0.1117, 0.4229, 0.4297], ["F", "8d", 0.1822, 0.3118, 0.8461]], "relaxed_in": "r²SCAN", "starting_structure": "a calculated one from the Alexandria database"}, "ground_state": {"method": "r²SCAN", "program": "our DFT code", "energy_above_hull_meV_per_atom": 104, "magnetic_order": "ferromagnetic"}, "run_times": {"this_property": ["Our DFT code, r²SCAN single point with Bader charges (32 atoms, 200 k-points, spin-polarised): 65 s on 16 vCPUs (AMD EPYC)."]}}